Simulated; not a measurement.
{"formula": "YTe3", "space_group": "Cmcm", "property": "sound speeds, the Debye temperature, and rough estimates of the thermal conductivity", "method": {"name": "Christoffel's equation for sound, starting from the crystal as relaxed in r²SCAN+rVV10", "program": "dft", "run_in": "r²SCAN+rVV10", "by_quantity": ["Debye temperature, longitudinal speed of sound, transverse speed of sound: r²SCAN+rVV10, from the elastic constants"], "in_general": "The elastic constants, from strained cells in the ground state's own method, give the speeds and the Debye temperature. Cahill's model gives the conductivity of a glass, and Slack's formula a rough one for the crystal, with no scattering calculated and the anharmonicity guessed from Poisson's ratio. In our test on 51 measured crystals, with r²SCAN's elastic constants, Slack's was typically off by a factor of 2.6, either way. The ground state's own program gives the stresses. Our own scripts fit the elastic constants to them, and apply the published formulas."}, "caution": "Some of these results are doubtful; see the notes after them.", "structure": {"cell": {"a": 4.271, "b": 25.746, "c": 4.363}, "sites": [["Y", "4c", 0, 0.1702, 0.25], ["Te", "4c", 0, 0.2942, 0.25], ["Te", "4c", 0, 0.5726, 0.25], ["Te", "4c", 0, 0.9272, 0.25]], "relaxed_in": "r²SCAN+rVV10", "starting_structure": "a calculated one from the Materials Project"}, "values": {"longitudinal_sound_speed_of_a_polycrystal_in_km/s": 3.48, "shear_sound_speed_of_a_polycrystal_in_km/s": 1.94, "Debye_mean_of_the_sound_speeds_in_km/s": 2.06, "highest_sound_speed_in_any_direction_in_km/s": 4.65, "lowest_sound_speed_in_any_direction_in_km/s": 1.49, "acoustic_impedance_of_a_polycrystal_in_MRayl": 22.7, "Debye_temperature_from_the_elastic_constants_in_K": 198, "least_lattice_thermal_conductivity_at_300_K_by_Cahill's_model_in_W/(m_K)": 0.41, "lattice_thermal_conductivity_at_300_K_by_Slack's_formula_in_W/(m_K)": null}, "notes_on_the_results": {"notes": ["Sound, from the elastic constants by the DFT code's r²SCAN+rVV10: in a polycrystal 3.48 km/s lengthwise and 1.94 in shear, from a bulk modulus of 46.1 GPa, a shear modulus of 24.6 GPa and a density of 6.53 g/cm³. Its acoustic impedance is 22.7 MRayl.", "The three waves' speeds in km/s are 4.00, 2.85 and 1.53 along a; 3.02, 1.53 and 1.49 along b; 4.05, 2.85 and 1.49 along c. Over all directions they range from 1.49 to 4.65.", "Debye temperature: 198 K, from a mean speed of 2.06 km/s, which is over the single crystal's directions and weights the slowest waves most.", "Cahill's model gives 0.41 W/(m K) at 300 K for the conductivity that its lattice would have as a glass, which is roughly the least that it could have.", "In r²SCAN+rVV10 it is a metal, whose electrons carry and scatter heat, so Slack's estimate is left out.", "A strain moves atoms by up to 0.08 Å, so a constant may depend on the strain's size."]}, "run_times": {"this_calculation": ["r²SCAN+rVV10 relaxation in a fixed cell for the elastic constants, 7 runs (8 atoms, 16×16×16 k-mesh): from 2.5 min (3 steps) to 11 min (6 steps) on 16 vCPUs, summing to 50 min.", "r²SCAN+rVV10 single point for the elastic constants (8 atoms, 16×16×16 k-mesh): 50 s on 16 vCPUs (AMD EPYC).", "Together these used 14 vCPU-hours."]}}